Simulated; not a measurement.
{"material": "amorphous SiO₂/largely crystalline HfO₂ with an oxide layer of 75% Dy and 25% Tl", "family": "dipole layers between amorphous silica and largely crystalline hafnia", "design": {"dopant": "Tl", "codopant": "Dy", "share": 75}, "added_cations_1e14_per_cm2": {"Dy": 5.44, "Tl": 1.81}, "method": "Learned potentials made this structure. NEP89 quenched the two films, and PET-MAD relaxed them, and then, with every mass set to 25 u, melted the middle of the stack at 5000 K, held it at 3200 K for 4.5 ps, cooled it to 1400 K in 9 ps and then to 100 K, and relaxed it. r²SCAN in our DFT code at 500 eV (PAW, Γ point, dipole correction) then relaxed it for up to 12 steps, towards 0.12 eV/Å. Atoms tagged 0 stayed where the potentials put them, and those tagged 2 moved as one body. The undoped stacks' and crystalline oxides' values were calculated beforehand in our DFT code, with the same PAW files. A threshold shift is the vacuum step of a blank, which is the same stack with a layer of HfO₂, less this stack's. The learned potential is poor for open 4f shells, so it melted Y in place of Dy, and only the DFT relaxation tells the two apart. There Dy is trivalent, with its 4f electrons held in the core, so their levels are left out of the gap.", "check_against_measurements": "This method missed its check: for six elements, differences between mean shifts were 0.32 V off, where 0.25 was allowed and predicting no change gives 0.44. That supports a large change's direction, and not its size. The other quantities are unchecked. Measured with Dy alone, in other stacks: about −0.25 V from a 1 nm cap, of which an unknown share reached the interface (Van Elshocht et al., Journal of Vacuum Science and Technology B 27, 209, 2009). No measured shift was compared for Tl.", "limits": "There is no silicon channel, gate metal or fixed charge, and the layer was put at the interface by hand. The potentials have no explicit long-range electrostatics. PET-MAD's energies favour large dipoles more than r²SCAN's do, so it probably exaggerates differences between layers. The slab's free faces can set its gap. The melt's height is fixed by an assumed volume for each oxide, which the added thickness mostly repeats.", "note": "This is one small glass. Its step scatters from glass to glass by 0.6 to 1.2 V, depending on the layer, so only the mean of many is a prediction. A state's shares are as our DFT code divides it among the atoms, and another division would give other shares.", "caution": "Some of these results are doubtful; see the notes after them.", "zero_of_the_shifts": "The blank only adds HfO₂ to HfO₂, which should shift nothing, yet its vacuum step lies 0.26 ± 0.05 V from that of the stack with no layer, for an unknown cause. So the zero of these shifts is unsure by about that much, and those from the blank were mostly more negative than the measured ones.", "threshold_shift_of_all_cells_V": {"mean": -0.504, "standard_error": 0.078, "cells": 124, "mean_from_the_stack_with_no_layer": -0.222}, "r2SCAN": {"vacuum_step_hafnia_less_silica_eV": -1.348, "slab_gap_eV": 3.727, "highest_filled_state_shares": {"O": 0.64, "Si": 0.01, "Hf": 0.03, "Tl": 0.31, "Dy": 0.01}, "lowest_empty_state_shares": {"O": 0.41, "Si": 0.01, "Hf": 0.1, "Tl": 0.36, "Dy": 0.12}, "threshold_shift_V": 0.058, "largest_force_left_eV_per_angstrom": 0.088, "dopants": {"Dy": {"effective_coordination_number": 5.54, "oxygen_bond_angstrom": 2.299, "share_of_its_oxygens_on_Si": 0.37, "share_of_its_oxygens_on_Hf": 0.63}, "Tl": {"effective_coordination_number": 4.08, "oxygen_bond_angstrom": 2.719, "share_of_its_oxygens_on_Si": 0.67, "share_of_its_oxygens_on_Hf": 0.44}}, "Si_O_Si_bridges": 43, "oxygens_on_one_Si": 10, "O_O_bonds": 0}, "structure_from_the_learned_potentials": {"cell_angstrom": [10.5, 10.5, 29.0], "elements": "O Si O Si O O O Si Si Si Si O O O O O O O Si O O O O O O O O Si Si O O O Si Si Si Si O O O O O Si O Si Si O O Si O O O Si Si Si O O Si O O O O O O O O O O Si Si O O Si O O O Hf Hf O O O O Hf Hf O O Hf O O O Hf Hf O Hf O O O O O O Hf Hf Hf O Hf Hf O O O O O O O O O Hf Hf Hf O O O O Hf Hf O O O Hf O O Hf O Hf Hf O Hf O O O O Hf O O O O Tl O O Dy Dy O Dy O O O O Dy O Dy O Dy Tl O", "tags": "000111001000100001110011001000101100001100001110000111111100111110111110122111221122221221111121112222111211111111122221222222111121212122122222111111111111111111", "positions_angstrom": [[5.39, 8.342, 5.871], [2.246, 3.444, 5.955], [2.34, 6.485, 7.939], [1.45, 1.253, 11.197], [9.168, 5.046, 10.764], [2.801, 4.18, 16.033], [1.194, 2.421, 5.237], [0.856, 8.887, 6.453], [7.777, 4.434, 10.196], [4.861, 2.137, 6.569], [2.404, 6.354, 6.31], [0.125, 1.775, 7.562], [0.673, 8.405, 12.216], [1.341, 10.381, 6.016], [5.27, 7.155, 8.187], [6.27, 3.005, 6.581], [5.158, 4.375, 8.43], [5.332, 2.227, 10.335], [9.952, 0.722, 13.283], [3.448, 3.875, 10.412], [3.773, 2.955, 5.662], [7.704, 4.504, 8.465], [2.231, 10.362, 11.257], [2.786, 4.437, 13.34], [3.962, 6.274, 5.941], [1.108, 8.76, 8.051], [2.442, 7.97, 10.199], [6.443, 4.4, 7.434], [5.823, 9.786, 6.485], [7.312, 9.922, 5.896], [7.407, 0.357, 10.148], [1.628, 7.661, 5.715], [7.419, 6.318, 12.459], [6.676, 1.567, 10.938], [0.986, 2.712, 8.542], [5.941, 8.342, 9.042], [6.418, 5.698, 6.442], [5.719, 9.681, 8.113], [10.45, 1.123, 11.785], [8.559, 7.444, 12.011], [4.353, 1.982, 8.121], [0.433, 1.247, 6.059], [5.031, 0.62, 6.011], [8.786, 10.09, 6.449], [9.568, 8.662, 11.89], [5.358, 8.582, 10.518], [2.202, 2.357, 12.108], [1.553, 7.498, 8.952], [9.752, 8.802, 6.186], [9.444, 0.815, 5.597], [1.853, 4.984, 5.62], [2.51, 3.936, 11.791], [0.153, 5.14, 10.208], [1.894, 4.725, 14.784], [1.058, 2.069, 17.797], [9.002, 1.766, 14.013], [2.177, 8.779, 11.549], [9.549, 9.345, 10.436], [0.121, 3.906, 9.19], [8.699, 10.322, 8.064], [7.568, 8.268, 9.201], [6.851, 5.439, 11.152], [0.676, 0.322, 14.277], [0.338, 6.614, 9.569], [1.558, 1.759, 9.688], [2.088, 3.343, 7.554], [1.254, 4.865, 11.354], [8.288, 9.705, 9.462], [4.496, 3.142, 9.313], [6.242, 0.864, 12.327], [7.659, 2.904, 10.782], [5.295, 6.881, 6.585], [8.87, 5.868, 17.903], [7.964, 0.571, 23.759], [7.636, 9.321, 21.945], [5.028, 5.942, 19.691], [4.874, 9.084, 16.228], [9.915, 7.926, 14.971], [10.404, 0.576, 23.708], [5.107, 9.328, 21.749], [6.243, 9.062, 17.883], [2.186, 4.002, 17.983], [1.273, 4.071, 22.234], [2.713, 4.07, 23.76], [5.154, 7.576, 23.707], [9.109, 5.821, 23.334], [1.009, 4.024, 19.87], [7.964, 4.071, 23.763], [2.386, 2.321, 21.946], [10.047, 2.376, 19.501], [8.287, 9.107, 15.118], [1.109, 9.46, 18.154], [7.535, 4.029, 18.105], [6.319, 0.526, 20.127], [2.714, 0.57, 23.76], [8.92, 10.436, 16.267], [6.234, 9.534, 14.741], [9.067, 7.866, 19.393], [7.636, 2.323, 21.947], [3.858, 5.821, 23.335], [3.859, 9.32, 23.334], [6.523, 4.073, 22.235], [9.128, 2.82, 17.682], [10.188, 5.783, 19.5], [10.236, 9.478, 19.65], [2.386, 9.321, 21.946], [3.435, 5.345, 18.711], [6.407, 7.567, 20.073], [7.587, 7.462, 16.13], [1.115, 0.679, 20.136], [7.998, 5.539, 13.757], [6.007, 4.084, 20.075], [6.245, 5.843, 18.063], [0.939, 5.731, 17.848], [5.208, 2.159, 19.597], [1.272, 0.571, 22.235], [9.11, 2.322, 23.336], [10.404, 4.077, 23.704], [10.358, 2.328, 21.75], [1.013, 7.45, 20.071], [7.964, 7.571, 23.76], [1.273, 7.572, 22.232], [9.109, 9.321, 23.335], [2.713, 7.57, 23.758], [10.357, 9.33, 21.748], [10.357, 5.83, 21.749], [7.486, 7.46, 18.249], [9.161, 0.585, 19.457], [3.742, 9.612, 17.928], [2.407, 0.608, 18.599], [2.386, 5.82, 21.946], [5.085, 9.399, 19.607], [6.523, 7.571, 22.234], [3.833, 0.507, 19.985], [6.522, 0.571, 22.234], [3.482, 2.48, 18.484], [7.636, 5.82, 21.948], [10.404, 7.576, 23.705], [3.915, 7.69, 19.759], [3.858, 2.32, 23.336], [5.108, 2.327, 21.752], [5.154, 4.075, 23.707], [5.154, 0.573, 23.706], [5.107, 5.83, 21.75], [6.676, 2.429, 14.302], [6.295, 2.491, 18.001], [7.573, 4.497, 16.113], [1.549, 8.481, 14.511], [6.187, 5.973, 15.301], [0.437, 3.963, 15.019], [10.034, 1.812, 16.047], [9.068, 9.775, 13.045], [3.173, 8.5, 12.76], [4.536, 7.218, 16.092], [8.894, 4.099, 19.811], [5.37, 9.14, 12.563], [6.168, 7.133, 13.136], [9.526, 5.765, 15.606], [1.545, 6.304, 14.869], [2.346, 7.501, 18.339], [3.125, 1.554, 14.63], [3.195, 9.671, 15.327]]}, "structure_after_r2SCAN": {"cell_angstrom": [10.5, 10.5, 29.0], "elements": "O Si O Si O O O Si Si Si Si O O O O O O O Si O O O O O O O O Si Si O O O Si Si Si Si O O O O O Si O Si Si O O Si O O O Si Si Si O O Si O O O O O O O O O O Si Si O O Si O O O Hf Hf O O O O Hf Hf O O Hf O O O Hf Hf O Hf O O O O O O Hf Hf Hf O Hf Hf O O O O O O O O O Hf Hf Hf O O O O Hf Hf O O O Hf O O Hf O Hf Hf O Hf O O O O Hf O O O O Tl O O Dy Dy O Dy O O O O Dy O Dy O Dy Tl O", "tags": "000111001000100001110011001000101100001100001110000111111100111110111110122111221122221221111121112222111211111111122221222222111121212122122222111111111111111111", "positions_angstrom": [[5.39, 8.342, 5.871], [2.246, 3.444, 5.955], [2.34, 6.485, 7.939], [1.738, 1.253, 11.1], [9.2, 5.022, 10.778], [3.595, 4.202, 15.718], [1.194, 2.421, 5.237], [0.856, 8.887, 6.453], [7.797, 4.441, 10.182], [4.861, 2.137, 6.569], [2.404, 6.354, 6.31], [0.125, 1.775, 7.562], [0.872, 8.434, 11.992], [1.341, 10.381, 6.016], [5.27, 7.155, 8.187], [6.27, 3.005, 6.581], [5.158, 4.375, 8.43], [5.303, 2.249, 10.353], [10.399, 0.694, 13.16], [3.448, 3.952, 10.261], [3.773, 2.955, 5.662], [7.704, 4.504, 8.465], [2.562, 10.382, 11.175], [3.218, 4.54, 13.098], [3.962, 6.274, 5.941], [1.108, 8.76, 8.051], [2.599, 7.992, 10.039], [6.443, 4.4, 7.434], [5.823, 9.786, 6.485], [7.312, 9.922, 5.896], [7.419, 0.365, 10.207], [1.628, 7.661, 5.715], [7.577, 6.344, 12.368], [6.649, 1.587, 10.969], [0.986, 2.712, 8.542], [5.941, 8.342, 9.042], [6.418, 5.698, 6.442], [5.719, 9.681, 8.113], [10.728, 1.089, 11.627], [8.675, 7.545, 11.971], [4.353, 1.982, 8.121], [0.433, 1.247, 6.059], [5.031, 0.62, 6.011], [8.786, 10.09, 6.449], [9.767, 8.692, 11.772], [5.404, 8.582, 10.53], [2.428, 2.387, 12.03], [1.553, 7.498, 8.952], [9.752, 8.802, 6.186], [9.444, 0.815, 5.597], [1.853, 4.984, 5.62], [2.652, 3.976, 11.686], [0.19, 5.114, 10.243], [2.538, 4.799, 14.623], [1.963, 2.032, 17.503], [9.633, 1.806, 13.992], [2.387, 8.787, 11.393], [9.611, 9.383, 10.34], [0.121, 3.906, 9.19], [8.699, 10.322, 8.064], [7.573, 8.283, 9.188], [6.91, 5.521, 11.075], [1.211, 0.207, 13.996], [0.388, 6.609, 9.646], [1.727, 1.778, 9.601], [2.088, 3.343, 7.554], [1.281, 4.803, 11.395], [8.283, 9.723, 9.464], [4.506, 3.141, 9.281], [6.167, 0.896, 12.35], [7.635, 2.922, 10.777], [5.295, 6.881, 6.585], [9.751, 5.771, 17.512], [8.986, 0.504, 23.375], [8.658, 9.254, 21.561], [5.948, 5.902, 19.341], [5.683, 8.993, 15.928], [10.485, 7.803, 14.586], [11.427, 0.509, 23.324], [6.129, 9.26, 21.365], [7.187, 9.004, 17.512], [3.086, 3.926, 17.696], [2.295, 4.004, 21.85], [3.735, 4.003, 23.377], [6.176, 7.509, 23.323], [10.132, 5.754, 22.95], [1.997, 3.924, 19.557], [8.986, 4.004, 23.379], [3.408, 2.254, 21.562], [11.002, 2.305, 19.188], [8.955, 9.029, 14.946], [2.088, 9.394, 17.67], [8.456, 3.972, 17.863], [7.299, 0.478, 19.733], [3.736, 0.503, 23.376], [9.747, 10.304, 16.088], [7.009, 9.48, 14.477], [10.061, 7.78, 18.972], [8.658, 2.256, 21.563], [4.88, 5.754, 22.951], [4.881, 9.253, 22.95], [7.545, 4.006, 21.852], [9.967, 2.693, 17.422], [11.133, 5.773, 19.146], [11.27, 9.377, 19.248], [3.408, 9.254, 21.562], [4.382, 5.225, 18.414], [7.39, 7.501, 19.706], [8.236, 7.296, 15.815], [2.119, 0.558, 19.765], [8.298, 5.492, 13.543], [7.028, 4.02, 19.679], [7.121, 5.785, 17.707], [1.893, 5.655, 17.595], [6.152, 2.094, 19.237], [2.294, 0.504, 21.851], [10.132, 2.255, 22.952], [11.427, 4.01, 23.32], [11.381, 2.261, 21.366], [2.002, 7.431, 19.69], [8.986, 7.504, 23.376], [2.296, 7.504, 21.848], [10.131, 9.254, 22.951], [3.736, 7.503, 23.374], [11.38, 9.263, 21.365], [11.379, 5.763, 21.365], [8.404, 7.387, 17.903], [10.178, 0.487, 19.144], [4.699, 9.688, 17.52], [3.371, 0.591, 18.232], [3.408, 5.753, 21.562], [6.057, 9.372, 19.236], [7.545, 7.504, 21.85], [4.8, 0.454, 19.631], [7.545, 0.504, 21.85], [4.434, 2.416, 18.111], [8.658, 5.753, 21.564], [11.427, 7.509, 23.321], [4.892, 7.657, 19.314], [4.881, 2.253, 22.952], [6.13, 2.26, 21.368], [6.176, 4.008, 23.323], [6.176, 0.506, 23.322], [6.129, 5.763, 21.367], [7.349, 2.139, 14.904], [7.21, 2.416, 17.621], [8.278, 4.342, 15.841], [2.112, 8.519, 14.384], [6.714, 5.809, 15.245], [1.113, 4.004, 14.856], [10.91, 1.682, 15.824], [9.417, 9.83, 12.956], [3.351, 8.347, 12.572], [5.116, 7.165, 16.126], [9.885, 4.076, 19.494], [5.528, 9.105, 12.617], [6.347, 7.05, 13.183], [10.036, 5.65, 15.156], [2.253, 6.38, 14.802], [3.338, 7.368, 17.858], [4.152, 1.636, 14.054], [4.21, 9.561, 14.697]]}, "notes_on_the_results": {"known_limit": "Where our DFT code holds a lanthanide's 4f shell in the core, it uses pslibrary's PAW files with an added f projector. That projector was set by agreement with VASP, so a repeat in VASP isn't wholly independent. "}, "run_times": ["melt and quench of 2 cells with the learned potential PET-MAD, 64 runs (162 atoms): 2,609 to 7,715 s each on 4 vCPUs (AMD EPYC, Intel Xeon).", "r²SCAN relaxation in our DFT code, 124 runs (162 atoms): 99 to 851 s each on 16 vCPUs (AMD EPYC, Intel Xeon).", "HSE06 single point in our DFT code, 4 runs (162 atoms): 441 to 795 s each on 16 vCPUs (AMD EPYC, Intel Xeon)."]}